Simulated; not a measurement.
{"formula": "NiCu", "space_group": "P6_3/mmc", "property": "vacancy", "of": {"defect": "Cu vacancy", "charge": 0}, "method": {"name": "r²SCAN supercell, relaxed in a fixed cell", "program": "dft", "known_error": "In 25 pure metals the vacancy's energy was 0.3 eV from the measured one on average and up to 1.1 eV off; no alloy or metallic compound was checked, and of magnetic compounds only two oxides, whose O vacancies were 0.3 and 0.9 eV too high."}, "notes": ["It is in an antiferromagnetic supercell of 64 atoms that repeats every 9.6 Å."], "caution": "Some of these results are doubtful; see the notes after them.", "structure": {"cell": {"a": 2.478, "c": 8.193}, "sites": [["Ni", "2c", "1/3", "2/3", 0.25], ["Cu", "2a", 0, 0, 0]], "relaxed_in": "r²SCAN", "starting_structure": "a calculated one from the Alexandria database"}, "values": {"formation_energy_with_its_atom_put_in_its_element_eV": 1.34, "the_same_with_no_atom_moved_eV": 1.41, "element_as": "fcc Cu (space group Fm-3m)", "change_of_net_moment_muB": 0.0}, "ground_state": {"method": "r²SCAN", "program": "dft", "energy_above_hull_meV_per_atom": 49, "magnetic_order": "antiferromagnetic", "kind_of_order_is_decided_in_this_method": false}, "notes_on_the_results": {"notes": ["Relaxing moves the nearest atoms: 6 Cu by 0.05 Å inwards; 6 Ni by 0.02 Å inwards.", "A learned potential (PET-OMat) gave DFT its first guess, and found no other low minimum by pushing the atoms around this vacancy.", "The crystal lies above a mixture that has elemental Cu, so Cu's chemical potential in it may be above the element's, which would raise the energy by as much.", "The remaining notes are on the crystal's structure and ground state.", "Another structure of this formula, one from the Materials Project in space group R-3m, lies 10 meV per atom below the crystal.", "The magnetic order is undecided, since the lowest states are too close to rank with confidence. DFT often gives a metal weak moments that the real one lacks, so this one's may not be real."]}, "run_times": {"this_property": ["The learned potential PET-OMat, relaxations of a supercell with a vacancy (63 atoms, 1 defect position): 31 s on 16 vCPUs (AMD EPYC).", "r²SCAN relaxation in a fixed cell, 2 runs (3×3×3 k-mesh, spin-polarised, 4 steps): 2.5 min (64 atoms) and 2.7 min (63 atoms) on 16 vCPUs (AMD EPYC).", "r²SCAN single point, 2 runs (4 atoms, spin-polarised): 11 s (432 k-points) and 58 s (3,456 k-points) on 4 vCPUs (AMD EPYC).", "r²SCAN single point, 2 runs (63 atoms, spin-polarised): 2.0 min (3×3×3 k-mesh) and 13 min (6×6×6 k-mesh) on 16 vCPUs (AMD EPYC).", "Together these used 5.5 vCPU-hours.", "Its runs, timed or not, include those on the perfect crystal, but not any shared ones behind its element's energy."]}}